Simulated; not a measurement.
{"formula": "La5NiPb3", "space_group": "P6_3/mcm", "property": "a calculation that gave no result", "of": {"calculation": "magnetocrystalline anisotropy", "settings": {"functional": "r2SCAN", "self-consistent": false}}, "method": {"name": "magnetocrystalline anisotropy, for the crystal as relaxed in r²SCAN", "program": "dft"}, "caution": "The crystal's structure or ground state is in some doubt; see the notes after the results.", "structure": {"cell": {"a": 9.609, "c": 7.253}, "sites": [["La", "4d", "1/3", "2/3", 0], ["La", "6g", 0.2369, 0, 0.25], ["Ni", "2b", 0, 0, 0], ["Pb", "6g", 0.5981, 0, 0.25]], "relaxed_in": "r²SCAN", "starting_structure": "a calculated one from the Materials Project"}, "ground_state": {"method": "r²SCAN", "program": "dft", "energy_above_hull_meV_per_atom": 42, "magnetic_order": "ferromagnetic", "kind_of_order_is_decided_in_this_method": false}, "notes_on_the_results": {"notes": ["The anisotropy is not settled, since the spins' response to spin–orbit coupling could not be solved.", "The remaining notes are on the crystal's structure and ground state.", "The magnetic order is undecided, since the lowest states are too close to rank with confidence. DFT often gives a metal weak moments that the real one lacks, so this one's may not be real."]}, "run_times": {"this_calculation": ["r²SCAN single point with force-theorem magnetic anisotropy, stopped by an error (18 atoms, 80 k-points, spin-polarised): 51 s on 16 vCPUs (AMD EPYC)."]}}